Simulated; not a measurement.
{"material": "amorphous TiO₂", "defect": "interstitial Al", "method": "These results are calculated by density functional theory, in the hybrid HSE06 unless a key names another functional. The film is modelled by 6 periodic cells, with no surface, which were chosen from 8 for a low energy and a wide gap. First the learned potential PET-MAD-S 1.6 quenched them from the melt at about 50 K/ps, with springs to keep hot anions from pairing. r²SCAN then aged each by keeping whichever of over 100 local disturbances lowered it, and r²SCAN+rVV10 relaxed it to zero stress. Plain r²SCAN then relaxed its atoms once more. Each site is a random hollow of a cell. The film only relaxes about the defect, and isn't melted or annealed with it, so an impurity that was there during growth may be bonded otherwise. The search can move the defect by a bond or more, and to another place at each charge. Our plane-wave PAW DFT code relaxed each charge at fixed volume and spin, first in r²SCAN (500 eV) from distorted starts and from the neighbouring charges' structures, and then in HSE06 (450 eV) from the best of those, at Γ. Spin–orbit coupling and zero-point motion are left out. Charged cells have Kumagai and Oba's correction, and vertical levels that of Gake et al., both in our own code, with the film's dielectric constants from perturbation theory in r²SCAN, at Γ in one to three of its cells.", "known_error": "In our tests, mostly on vacancies, H and main-group guests in oxides and nitrides, a site's thermodynamic level in HSE06 moved by 0.05 eV in VASP at the same structures (root mean square), by 0.2 in a cell four times as large, and by 0.2 with 60% more starts, which moved a mean of six sites by 0.1. Most hardly moved, and a few by 1 eV or more. Those starts moved HSE06's vertical levels by 0.4 eV, and formation energies in both HSE06 and r²SCAN by 0.2, apart from two sites in Si₃N₄. Where we compared them, HSE06's gaps of such cells lay from about 1.5 eV under measured ones (SiO₂ and AlN) to about 1 over (Nb₂O₅), so whether a level near an edge is in a real film's gap isn't settled.", "check_against_measurements": "In HSE06, eleven vertical levels in amorphous oxides were 0.9 eV from measured absorption, photoemission and detrapping energies (root mean square), which misses our bar of 0.6, though an absorption also has the attraction that these leave out. The error in a change was 1.2 eV, against 2.1 for predicting none. HSE06's thermodynamic levels in two silicate glasses failed against redox potentials in melts: under 80% of pairs were in order, and changes were worse than predicting none. A melt compensates each charge and these cells don't, and the errors follow the defect's charge, by about 1 eV for each unit.", "definitions": "A level is the Fermi level at which two relaxed charges are equal in energy, whatever barrier lies between them. A vertical level keeps the atoms of its first charge, and has no attraction between electron and hole. Each method's edges are its own highest filled and lowest empty levels of the same cell with nothing added. They can be tail states, and they and the film's own traps can lie on the miscoordinated atoms that a fast quench leaves. U is the level at which a charge gains an electron less that at which it loses one. It is given only at sites where every carrier is on or beside the defect, and the spin on the Al changes in both steps with no bond between anions made or broken, so its mean needn't be the difference of the mean levels. A carrier counts as spread if under about half of it lies in a sphere of 15 atoms' volume. So small a cell can't hold a shallow, hydrogen-like state. A state with no unpaired electron is spin-restricted. Each method has its own state of each charge, which is the lowest that it found, except that one with a spread carrier has to be 0.7 eV lower to count, and one with a carrier trapped elsewhere 0.5 eV. Charges that weren't tried can be lower, as the film itself can trap further carriers. A bond is any contact within 0.45 Å of the covalent radii's sum that no third atom bridges at over 80°. Formation energies have the Fermi level at the method's own valence edge, and exchange atoms with fcc Al. They leave out what the glass itself gained, where undoing the defect shows a gain. If the Al held all the change, its formal valence would be the charge. An atom's spin or share is that in its Voronoi cell.", "charges_tried": ["+3", "+2", "+1"], "site": "6 of 6", "place_angstrom": [9.03, 3.82, 2.68], "the_host_cells_atoms_by_number_of_bonds_in_r2scan": {"O": {"2": 15, "3": 45, "4": 12}, "Ti": {"5": 8, "6": 23, "7": 5}}, "structure_before_relaxing_made_from_the_r2scan_host": {"lattice_angstrom": [[10.582, -0.169, -0.152], [-0.168, 10.951, 0.12], [-0.153, 0.122, 10.548]], "positions_angstrom": {"O1": [-0.01, 3.15, 8.22], "O2": [9.37, 5.27, 8.88], "O3": [4.66, -0.02, 1.69], "O4": [3.52, 3.83, 6.7], "O5": [1.16, 2.45, 2.52], "O6": [7.96, 3.39, 7.78], "O7": [9.93, 7.89, 6.51], "O8": [0.43, 7.26, 8.75], "O9": [1.83, 9.92, 9.15], "O10": [1.32, 9.81, 6.56], "O11": [4.61, 10.17, 10.16], "O12": [5.74, 5.97, 4.16], "O13": [5.62, 3.78, 8.56], "O14": [8.03, 3.57, 0.27], "O15": [0.67, 0.61, 4.63], "O16": [9.16, 1.46, 3.09], "O17": [7.42, 1.65, 5.21], "O18": [1.47, 5.74, 0.22], "O19": [4.72, 2.76, 0.78], "O20": [10.18, -0.33, 0.87], "O21": [1.76, 2.77, 5.14], "O22": [5.36, 8.09, 8.54], "O23": [0.26, 4.29, 3.61], "O24": [9.64, 9.71, 8.53], "O25": [5.68, 10.99, 4.35], "O26": [4.63, 3.5, 3.89], "O27": [6.1, 4.71, 1.46], "O28": [6.47, 1.17, 0.17], "O29": [2.71, 4.11, 1.88], "O30": [10.23, 8.82, 3.35], "O31": [8.55, 1.42, 9.38], "O32": [7.33, 10.29, 2.22], "O33": [3.77, 10.02, 7.43], "O34": [6.11, 7.77, 0.71], "O35": [7.59, 6.44, 2.45], "O36": [2.42, 8.8, 2.45], "O37": [0.41, 1.0, 9.59], "O38": [1.6, 11.02, 2.26], "O39": [7.51, 7.66, 5.13], "O40": [1.88, 4.78, 8.23], "O41": [8.64, 7.13, 0.03], "O42": [3.81, 5.35, 9.89], "O43": [2.73, 7.62, 7.74], "O44": [9.64, 6.5, 4.27], "O45": [8.19, 5.31, 6.35], "O46": [0.36, 5.3, 6.32], "O47": [4.0, 1.53, 8.75], "O48": [7.36, 9.68, 10.12], "O49": [9.75, 5.23, 1.09], "O50": [1.84, 1.57, 7.21], "O51": [6.51, 9.68, 6.74], "O52": [2.88, 5.04, 4.55], "O53": [3.11, 10.13, 4.9], "O54": [6.7, 5.86, 9.69], "O55": [5.56, 5.92, 6.8], "O56": [6.58, 1.99, 2.82], "O57": [8.51, 10.13, 4.84], "O58": [3.34, 1.38, 3.77], "O59": [4.65, 8.32, 5.73], "O60": [1.79, 7.45, 5.09], "O61": [7.66, 7.31, 7.89], "O62": [5.93, 3.48, 5.94], "O63": [0.57, 8.12, 0.8], "O64": [5.29, 8.68, 2.81], "O65": [2.96, 7.82, 10.3], "O66": [0.15, 3.09, 0.41], "O67": [2.66, 1.29, 0.13], "O68": [7.97, 4.11, 4.16], "O69": [9.87, 2.75, 5.64], "O70": [4.68, 1.25, 6.09], "O71": [1.31, 6.26, 2.64], "O72": [4.0, 6.35, 1.9], "Ti73": [6.78, 5.05, 8.0], "Ti74": [7.83, 5.43, 0.76], "Ti75": [2.17, 0.76, 5.47], "Ti76": [6.95, 7.91, 9.56], "Ti77": [10.16, 6.58, 10.28], "Ti78": [2.37, 7.3, 1.41], "Ti79": [5.65, 1.98, 4.56], "Ti80": [6.58, 2.72, 1.18], "Ti81": [0.74, 4.36, 1.75], "Ti82": [4.63, 4.91, 5.28], "Ti83": [11.09, 9.3, 1.92], "Ti84": [7.84, 5.87, 4.22], "Ti85": [0.95, 1.36, 0.87], "Ti86": [4.27, 4.63, 0.94], "Ti87": [-0.04, 2.32, 4.13], "Ti88": [3.79, 9.01, 8.99], "Ti89": [0.86, 6.01, 4.39], "Ti90": [5.02, 10.27, 5.98], "Ti91": [7.78, 0.33, 3.63], "Ti92": [4.69, 2.73, 7.41], "Ti93": [8.13, 3.26, 5.85], "Ti94": [9.2, 3.14, 9.23], "Ti95": [3.24, 10.59, 3.04], "Ti96": [9.7, 6.07, 7.18], "Ti97": [6.29, 7.83, 6.63], "Ti98": [2.78, 3.29, 3.62], "Ti99": [9.21, 8.47, 4.88], "Ti100": [4.68, 1.02, -0.04], "Ti101": [2.35, 6.23, 9.11], "Ti102": [1.21, 3.59, 6.98], "Ti103": [0.48, 9.05, 8.02], "Ti104": [9.09, -0.21, 9.76], "Ti105": [2.06, 0.79, 8.9], "Ti106": [2.75, 8.54, 6.1], "Ti107": [5.65, 6.99, 2.47], "Ti108": [5.99, 9.63, 1.24], "Al109": [9.03, 3.82, 2.68]}}, "gap_in_hse06_ev": 4.19, "gap_in_r2scan_ev": 2.93, "levels": [{"charges": "+3/+2", "above_valence_edge_in_hse06_ev": 3.14, "below_conduction_edge_in_hse06_ev": 1.04, "above_valence_edge_in_r2scan_ev": 2.6, "notes_on_hse06": ["Here a carrier lies mainly on the film's atoms beyond the defect's first neighbours at charge +2, in a trap that the film has anyway or that the defect made."]}, {"charges": "+2/+1", "above_valence_edge_in_hse06_ev": 3.56, "below_conduction_edge_in_hse06_ev": 0.63, "above_valence_edge_in_r2scan_ev": 2.79, "notes_on_hse06": ["Here a carrier lies mainly on the film's atoms beyond the defect's first neighbours at charge +2 and +1, in a trap that the film has anyway or that the defect made."]}], "states_in_hse06": [{"charge": "+3", "unpaired_electrons": 0, "lowest_of_the_charges_tried_at_fermi_levels": "below 3.14 eV", "formation_energy_in_r2scan_ev": -10.47, "correction_included_in_hse06_ev": 0.78, "bonds_of_the_added_Al": "O at 1.72, O at 1.73, O at 1.76, O at 1.77 Å", "unpaired_electrons_tried_in_either_method": [0], "starts": {"HSE06": 2, "r²SCAN": 8}, "largest_force_ev_per_angstrom": 0.028, "relaxed_positions_of_atoms_that_moved_over_0.15_angstrom": {"O1": [0.61, 3.25, 7.89], "O2": [9.76, 5.14, 8.8], "O3": [4.59, 0.14, 1.76], "O4": [3.62, 3.68, 6.76], "O6": [8.32, 3.36, 7.7], "O8": [0.29, 7.42, 8.77], "O9": [1.82, 10.12, 9.13], "O13": [5.97, 3.3, 8.51], "O14": [7.86, 3.49, 1.13], "O16": [9.04, 1.61, 3.04], "O19": [5.08, 2.96, 0.45], "O20": [10.2, -0.24, 0.7], "O24": [9.76, 10.06, 8.39], "O27": [5.97, 5.28, 1.38], "O28": [6.44, 1.04, -0.09], "O31": [8.52, 1.87, 9.64], "O34": [6.19, 7.92, 0.69], "O37": [0.29, 1.39, 9.49], "O40": [2.16, 5.28, 7.88], "O41": [8.51, 6.97, -0.09], "O43": [2.63, 7.85, 7.84], "O46": [0.37, 5.4, 6.2], "O48": [7.59, 9.79, 9.81], "O50": [2.11, 1.29, 7.11], "O51": [6.55, 9.52, 6.8], "O52": [2.83, 4.92, 4.77], "O54": [7.15, 4.94, 9.72], "O55": [5.57, 5.77, 6.87], "O56": [6.48, 1.85, 2.93], "O61": [7.5, 6.96, 8.04], "O64": [5.1, 8.66, 2.75], "O66": [0.29, 3.28, 0.33], "O68": [7.93, 4.1, 4.0], "O69": [9.82, 2.74, 5.49], "O70": [4.86, 1.14, 6.18], "Ti73": [6.99, 4.98, 7.87], "Ti76": [6.96, 8.13, 9.62], "Ti80": [6.97, 2.71, -0.39], "Ti91": [7.66, 0.22, 3.61], "Ti92": [4.72, 2.48, 7.44], "Ti94": [9.89, 3.15, 8.95], "Ti97": [6.23, 7.71, 6.74], "Ti100": [4.63, 1.16, 0.12], "Ti101": [2.42, 6.41, 9.17], "Ti102": [1.68, 4.03, 6.68], "Ti104": [9.14, 0.07, 9.64], "Ti105": [2.04, 0.95, 8.85], "Ti108": [5.78, 9.64, 1.39], "Al109": [7.85, 2.88, 2.74]}}, {"charge": "+2", "unpaired_electrons": 1, "carriers": "some trapped elsewhere in the film", "lowest_of_the_charges_tried_at_fermi_levels": "above 3.14 eV and below 3.56 eV", "formation_energy_in_r2scan_ev": -7.87, "correction_included_in_hse06_ev": 0.53, "bonds_of_the_added_Al": "O at 1.72, O at 1.73, O at 1.75, O at 1.77 Å", "atoms_with_most_spin": [{"atom": "Ti96", "spin": 0.82, "from_the_added_atom_angstrom": 5.9, "bonds": "O at 1.98, O at 2.06, O at 2.07, O at 2.08, O at 2.15, O at 2.33 Å"}], "other_minima": [{"uncorrected_energy_over_this_in_hse06_ev": 0.34, "unpaired_electrons": 1}], "unpaired_electrons_tried_in_either_method": [1], "starts": {"HSE06": 2, "r²SCAN": 19}, "largest_force_ev_per_angstrom": 0.027, "relaxed_positions_of_atoms_that_moved_over_0.15_angstrom": {"O1": [0.54, 3.2, 7.87], "O2": [9.83, 5.1, 8.95], "O3": [4.61, 0.12, 1.75], "O4": [3.6, 3.71, 6.76], "O6": [8.33, 3.48, 7.67], "O7": [9.84, 8.04, 6.51], "O8": [0.26, 7.46, 8.8], "O9": [1.82, 10.09, 9.12], "O13": [5.96, 3.29, 8.48], "O14": [7.88, 3.47, 1.08], "O16": [9.05, 1.6, 3.02], "O19": [5.09, 2.94, 0.43], "O20": [10.22, -0.24, 0.72], "O24": [9.76, 10.11, 8.36], "O27": [5.99, 5.25, 1.37], "O28": [6.47, 1.04, -0.12], "O31": [8.54, 1.88, 9.58], "O34": [6.22, 7.91, 0.66], "O37": [0.33, 1.37, 9.52], "O40": [2.07, 5.22, 7.96], "O41": [8.53, 6.96, -0.1], "O43": [2.7, 7.79, 7.83], "O45": [8.13, 5.27, 6.14], "O46": [0.37, 5.34, 6.14], "O48": [7.63, 9.79, 9.81], "O50": [2.12, 1.28, 7.12], "O51": [6.56, 9.52, 6.79], "O52": [2.88, 4.92, 4.73], "O54": [7.13, 4.97, 9.7], "O56": [6.48, 1.84, 2.9], "O61": [7.59, 6.94, 7.98], "O64": [5.12, 8.64, 2.73], "O66": [0.33, 3.26, 0.36], "O68": [7.92, 4.08, 3.94], "O69": [9.79, 2.71, 5.48], "O70": [4.83, 1.14, 6.16], "Ti73": [6.98, 4.97, 7.84], "Ti76": [7.01, 8.13, 9.6], "Ti80": [6.97, 2.72, -0.43], "Ti91": [7.66, 0.22, 3.6], "Ti92": [4.7, 2.5, 7.41], "Ti94": [9.91, 3.2, 8.98], "Ti97": [6.24, 7.71, 6.71], "Ti100": [4.66, 1.15, 0.1], "Ti101": [2.44, 6.39, 9.17], "Ti102": [1.59, 4.04, 6.67], "Ti103": [0.43, 9.18, 7.96], "Ti104": [9.18, 0.1, 9.64], "Ti108": [5.8, 9.62, 1.37], "Al109": [7.86, 2.86, 2.69]}}, {"charge": "+1", "unpaired_electrons": 2, "carriers": "some trapped elsewhere in the film", "lowest_of_the_charges_tried_at_fermi_levels": "above 3.56 eV", "formation_energy_in_r2scan_ev": -5.08, "correction_included_in_hse06_ev": 0.33, "bonds_of_the_added_Al": "O at 1.71, O at 1.73, O at 1.75, O at 1.77 Å", "atoms_with_most_spin": [{"atom": "Ti96", "spin": 0.86, "from_the_added_atom_angstrom": 5.9, "bonds": "O at 2.01, O at 2.06, O at 2.07, O at 2.07, O at 2.10, O at 2.40 Å"}, {"atom": "Ti74", "spin": 0.78, "from_the_added_atom_angstrom": 3.1, "bonds": "O at 1.96, O at 2.02, O at 2.02, O at 2.02, O at 2.04, O at 2.05 Å"}], "other_minima": [{"uncorrected_energy_over_this_in_hse06_ev": 0.26, "unpaired_electrons": 0}, {"uncorrected_energy_over_this_in_hse06_ev": 0.43, "unpaired_electrons": 0}], "unpaired_electrons_tried_in_either_method": [0, 2], "starts": {"HSE06": 3, "r²SCAN": 33}, "largest_force_ev_per_angstrom": 0.044, "relaxed_positions_of_atoms_that_moved_over_0.15_angstrom": {"O1": [0.55, 3.2, 7.86], "O2": [9.84, 5.08, 8.95], "O3": [4.6, 0.13, 1.75], "O4": [3.6, 3.7, 6.77], "O6": [8.33, 3.43, 7.66], "O7": [9.85, 8.11, 6.46], "O8": [0.19, 7.48, 8.73], "O9": [1.81, 10.1, 9.12], "O13": [5.95, 3.27, 8.48], "O14": [7.88, 3.45, 1.07], "O16": [9.05, 1.61, 3.02], "O18": [1.58, 5.83, 0.18], "O19": [5.09, 2.96, 0.44], "O20": [10.22, -0.24, 0.72], "O24": [9.74, 10.14, 8.35], "O27": [5.96, 5.25, 1.46], "O28": [6.46, 1.04, -0.1], "O31": [8.54, 1.88, 9.6], "O34": [6.22, 7.91, 0.67], "O35": [7.55, 6.65, 2.6], "O37": [0.33, 1.36, 9.53], "O40": [2.08, 5.22, 7.97], "O41": [8.59, 7.05, -0.11], "O42": [3.94, 5.43, 9.84], "O43": [2.71, 7.78, 7.84], "O45": [8.14, 5.26, 6.17], "O46": [0.38, 5.35, 6.15], "O48": [7.61, 9.8, 9.81], "O50": [2.14, 1.29, 7.12], "O51": [6.55, 9.53, 6.8], "O52": [2.86, 4.92, 4.76], "O54": [7.17, 4.92, 9.66], "O56": [6.47, 1.85, 2.91], "O61": [7.58, 6.97, 7.99], "O64": [5.1, 8.67, 2.73], "O66": [0.34, 3.26, 0.36], "O68": [7.91, 4.1, 3.94], "O69": [9.79, 2.72, 5.47], "O70": [4.84, 1.13, 6.16], "Ti73": [6.99, 4.93, 7.87], "Ti74": [7.84, 5.49, 0.93], "Ti76": [7.04, 8.12, 9.62], "Ti80": [6.98, 2.74, -0.41], "Ti81": [0.83, 4.47, 1.81], "Ti90": [5.1, 10.14, 6.01], "Ti91": [7.65, 0.24, 3.58], "Ti92": [4.69, 2.48, 7.42], "Ti94": [9.91, 3.21, 8.98], "Ti97": [6.24, 7.69, 6.75], "Ti100": [4.67, 1.16, 0.12], "Ti101": [2.52, 6.37, 9.19], "Ti102": [1.6, 4.05, 6.68], "Ti103": [0.41, 9.2, 7.96], "Ti104": [9.16, 0.11, 9.64], "Ti108": [5.79, 9.62, 1.36], "Al109": [7.85, 2.88, 2.68]}}]}